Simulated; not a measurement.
{"formula": "Ba2InNpS6", "space_group": "P2_1/c", "property": "Bader charges", "method": {"name": "r²SCAN+rVV10, with Bader's analysis of the density", "program": "our DFT code", "known_error": "In our tests on over 100 crystals, our DFT code's and VASP's mean charges of an element differed by 0.01 e in the median, and by about 0.3 e at most, in perchlorates, where our DFT code's match a calculation with all the electrons."}, "notes": ["A Bader charge is not an oxidation state: in a salt it's usually smaller, and in an alloy it also counts how the atoms share the space.", "Our own script averages the atoms' charges, and gives any maximum of the density on a bond between two like atoms of a non-metal or metalloid to those atoms.", "The values leave out spin–orbit coupling.", "The remaining notes are on the crystal's structure and ground state.", "A partly filled 5f shell has several states in r²SCAN, and a calculation can end in one that is up to 0.1 eV per atom above the lowest, with another gap and another ranking of the magnetic orders.", "The ground state's moments on neptunium are the spins alone, without the orbital moments that spin–orbit coupling brings. The real moments on neptunium, and their order, may be quite different, or they may vanish.", "r²SCAN puts the filled 5f levels of neptunium too high and the empty ones too low, so the real gap may be much wider than r²SCAN's.", "With spin–orbit coupling a gap in r²SCAN+rVV10 is usually too narrow, so it needn't be nearer the real one than the gap without.", "r²SCAN+rVV10 can choose the wrong magnetic order, or give one to a crystal that really has none."], "values": {"mean_charges_e": {"Ba": 1.53, "In": 1.46, "Np": 2.01, "S": -1.09}, "mean_basin_volumes_Å3": {"Ba": 26.7, "In": 14.8, "Np": 17.7, "S": 29.0}}, "structure": {"cell": {"a": 7.059, "b": 7.274, "c": 12.315, "beta": 124.64}, "sites": [["Ba", "4e", 0.2327, 0.0594, 0.7485], ["In", "2a", 0, 0, 0], ["Np", "2d", 0.5, 0, 0.5], ["S", "4e", 0.1668, 0.2031, 0.4615], ["S", "4e", 0.2606, 0.7057, 0.4626], ["S", "4e", 0.3242, 0.0083, 0.25]], "relaxed_in": "r²SCAN+rVV10", "starting_structure": "a calculated one from the Alexandria database"}, "ground_state": {"method": "r²SCAN+rVV10", "program": "our DFT code", "energy_above_hull_meV_per_atom": 65, "magnetic_order": "ferromagnetic"}, "run_times": {"this_property": ["Our DFT code, r²SCAN+rVV10 single point with Bader charges (20 atoms, 128 k-points, spin-polarised): 2.1 min on 16 vCPUs (Intel Xeon)."]}}